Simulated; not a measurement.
{"material": "amorphous Y₀.₆Ga₀.₄O₁.₅ on Si", "family": "amorphous insulators on silicon, germanium and other cubic channels", "design": {"channel": "Si", "host": "Y", "guest": "Ga", "share": 0.4, "nitrogen": 0}, "what": "one periodic stack of amorphous Y₀.₆Ga₀.₄O₁.₅ and Si(001), with two interfaces", "formula": "Ga19Y29O88Si88", "method": "A stack is periodic, with two abrupt interfaces on Si(001), and has no native oxide, interlayer, hydrogen or fixed charge. The insulator has just enough extra anions to take the electrons of the faces' cut bonds. The insulator was melted and quenched between the faces by the learned potential PET-MAD, with every mass set to 25 u, under restraints that keep the channel whole, its back bonds free of anions, the anions apart and the film unpolarised. Then r²SCAN relaxed it for up to about eight steps at one k-point, with the channel's inner planes held, and lined up the two sides by the potentials at their atoms. The insulator's edges are medians over 6 cells of the glass alone, which PET-MAD quenched and r²SCAN relaxed. They are from PBE0 with 1/ε∞ of exact exchange, in one snapshot of PET-MAD's zero-point and 300 K vibrations. The channel's edges are HSE06's at r²SCAN's lattice, with the valence edge raised as spin–orbit coupling raises r²SCAN's. The code is our DFT code, but for the channel's lattice and spin–orbit shift and the glass's ε∞, which are VASP's.", "check_against_measurements": {"summary": "This method failed its check, against internal photoemission from one group on 12 channels and photoemission from seven groups on silicon. Between channels, a change in the insulator's conduction edge over the channel's valence edge was 0.68 eV off (root mean square), where 0.5 was allowed and predicting no change gives 0.70. A change of insulator was 0.69 eV off for electrons, against 0.64, and 0.87 for holes, against 0.92. Without silica, both were about twice as far off as predicting no change. Against internal photoemission, the conduction edges of insulators other than silica lay 0.5 eV too low on silicon, on average, and 0.5 eV too high on germanium. Barriers for holes were 0.7 eV too high on average, and Al₂O₃'s and HfO₂'s on silicon 0.9 to 2.3 eV too high. Nine of the alloy channels weren't compared, SiGe among them. The channel's gap, which the barrier for electrons subtracts, is unchecked, as are the density, the permittivity and the bonds.", "properties": {}}, "caveats": ["The potential feels no long-range field, and it sets where the ions near the interface end up, and so the interface's dipole. Melting eight pairs again in r²SCAN moved their mean barriers by up to 0.7 eV, and the standard errors leave that out.", "A stack has a gap if r²SCAN gives it over 0.3 eV at its one k-point. The others are averaged in, and the mean is unsound if they are the majority.", "By our own rule, a cell is partly crystallised if its cations' strongest Bragg peak is over half a perfect crystal's. Glassy ones have 0.15 to 0.4 of it, and some lie between.", "The hybrid's gaps of these glasses can miss those of real films by about 2 eV either way. Silica's is 9.9 eV against a measured 8.9 (Afanas'ev and Stesmans, 2000)."], "against_photoemission": "This very pair wasn't compared. In the check's Y₂O₃ on Si, the insulator's conduction edge over the channel's valence edge is 0.13 eV below the median of 2 series of measurements (whose values span 0.4 eV), and the barrier for holes is 0.14 eV below the median of 2 series of measurements (whose values span 0.8 eV). This design may miss by another amount.", "this_stack": {"electron_barrier_ev": 1.058, "hole_barrier_ev": 3.305, "r2scan_gap_at_one_k_point_ev": 1.195}, "mean_of_all_stacks": {"electron_barrier_ev": 1.019, "hole_barrier_ev": 3.346, "percent_with_a_gap": 100.0}, "partly_crystallised": false, "strongest_bragg_peak_of_the_cations": 0.24, "mean_atom_of_the_channel_faces": {"bonds_to_insulator_anions": 2.0, "bonds_to_insulator_cations": 0.0, "bonds_along_the_face": 0.0, "share_with_under_four_bonds": 0.0}, "largest_force_left_ev_angstrom": 0.108, "quench_ps": 13.8, "structure_from_learned_potential": {"lattice_angstrom": [[10.88, 0.0, 0.0], [0.0, 10.88, 0.0], [0.0, 0.0, 32.086]], "sites_fractional": [["Si", 0.0322, 0.01, 0.4287], ["Si", 0.2339, 0.2259, 0.428], ["Si", 0.9767, 0.4827, 0.4272], ["Si", 0.2842, 0.7711, 0.423], ["Si", 0.4786, 0.9919, 0.4188], ["Si", 0.7749, 0.2659, 0.4257], ["Si", 0.5264, 0.5249, 0.4244], ["Si", 0.7247, 0.7423, 0.4307], ["Si", 0.1263, 0.3759, 0.3862], ["Si", 0.3654, 0.1278, 0.3791], ["Si", 0.1348, 0.8763, 0.3824], ["Si", 0.3843, 0.6265, 0.3808], ["Si", 0.6303, 0.375, 0.3835], ["Si", 0.8823, 0.1179, 0.3859], ["Si", 0.6262, 0.8766, 0.3823], ["Si", 0.8713, 0.6316, 0.3864], ["Si", 0.0025, 0.2495, 0.3415], ["Si", 0.2485, 0.9998, 0.3372], ["Si", 0.0002, 0.7505, 0.3418], ["Si", 0.2501, 0.4995, 0.3413], ["Si", 0.5008, 0.2529, 0.3403], ["Si", 0.7533, 0.0014, 0.3409], ["Si", 0.5038, 0.7535, 0.3383], ["Si", 0.7529, 0.5039, 0.3405], ["Si", 0.125, 0.125, 0.2967], ["Si", 0.375, 0.375, 0.2967], ["Si", 0.125, 0.625, 0.2967], ["Si", 0.375, 0.875, 0.2967], ["Si", 0.625, 0.125, 0.2967], ["Si", 0.875, 0.375, 0.2967], ["Si", 0.625, 0.625, 0.2967], ["Si", 0.875, 0.875, 0.2967], ["Si", 0.0, 0.0, 0.2543], ["Si", 0.25, 0.25, 0.2543], ["Si", 0.0, 0.5, 0.2543], ["Si", 0.25, 0.75, 0.2543], ["Si", 0.5, 0.0, 0.2543], ["Si", 0.75, 0.25, 0.2543], ["Si", 0.5, 0.5, 0.2543], ["Si", 0.75, 0.75, 0.2543], ["Si", 0.125, 0.375, 0.2119], ["Si", 0.375, 0.125, 0.2119], ["Si", 0.125, 0.875, 0.2119], ["Si", 0.375, 0.625, 0.2119], ["Si", 0.625, 0.375, 0.2119], ["Si", 0.875, 0.125, 0.2119], ["Si", 0.625, 0.875, 0.2119], ["Si", 0.875, 0.625, 0.2119], ["Si", 0.0, 0.25, 0.1695], ["Si", 0.25, 0.0, 0.1695], ["Si", 0.0, 0.75, 0.1695], ["Si", 0.25, 0.5, 0.1695], ["Si", 0.5, 0.25, 0.1695], ["Si", 0.75, 0.0, 0.1695], ["Si", 0.5, 0.75, 0.1695], ["Si", 0.75, 0.5, 0.1695], ["Si", 0.125, 0.125, 0.1272], ["Si", 0.375, 0.375, 0.1272], ["Si", 0.125, 0.625, 0.1272], ["Si", 0.375, 0.875, 0.1272], ["Si", 0.625, 0.125, 0.1272], ["Si", 0.875, 0.375, 0.1272], ["Si", 0.625, 0.625, 0.1272], ["Si", 0.875, 0.875, 0.1272], ["Si", 0.007, 0.9965, 0.0829], ["Si", 0.2464, 0.2519, 0.0838], ["Si", 0.002, 0.5011, 0.0846], ["Si", 0.2516, 0.7443, 0.0829], ["Si", 0.499, 0.0049, 0.0858], ["Si", 0.7515, 0.2465, 0.0824], ["Si", 0.5069, 0.4956, 0.0835], ["Si", 0.7469, 0.7505, 0.0859], ["Si", 0.1319, 0.3863, 0.0398], ["Si", 0.3701, 0.1217, 0.0427], ["Si", 0.1241, 0.8625, 0.038], ["Si", 0.3902, 0.626, 0.0409], ["Si", 0.6228, 0.3661, 0.0377], ["Si", 0.8912, 0.1306, 0.0401], ["Si", 0.6301, 0.8855, 0.0448], ["Si", 0.8677, 0.6218, 0.0445], ["Si", 0.9887, 0.2851, 0.9964], ["Si", 0.274, 0.9715, 0.0003], ["Si", 0.9696, 0.7526, 0.9977], ["Si", 0.2806, 0.4935, 0.9963], ["Si", 0.4674, 0.2608, 0.9967], ["Si", 0.7772, 0.9865, 0.0031], ["Si", 0.4944, 0.7804, 0.0007], ["Si", 0.7666, 0.4826, 0.9984], ["Y", 0.7567, 0.7456, 0.9358], ["Y", 0.3135, 0.545, 0.5064], ["O", 0.0173, 0.2002, 0.7304], ["O", 0.3665, 0.9048, 0.7172], ["O", 0.0216, 0.5311, 0.4715], ["O", 0.2267, 0.0383, 0.96], ["Y", 0.5712, 0.4061, 0.5944], ["Ga", 0.879, 0.6759, 0.8365], ["O", 0.5963, 0.2938, 0.7618], ["Ga", 0.8979, 0.256, 0.8529], ["Ga", 0.599, 0.8822, 0.8446], ["O", 0.8853, 0.3913, 0.886], ["Y", 0.5662, 0.6604, 0.6722], ["Ga", 0.4394, 0.9151, 0.6657], ["O", 0.4961, 0.127, 0.544], ["O", 0.8999, 0.537, 0.5949], ["O", 0.4678, 0.5299, 0.8897], ["O", 0.0078, 0.9348, 0.4718], ["O", 0.0484, 0.1867, 0.8495], ["Y", 0.6329, 0.1104, 0.9069], ["O", 0.2106, 0.539, 0.6036], ["O", 0.8163, 0.8317, 0.5866], ["Y", 0.2099, 0.6703, 0.6509], ["Y", 0.1542, 0.8378, 0.5164], ["Ga", 0.9293, 0.7034, 0.5884], ["O", 0.3428, 0.729, 0.5393], ["O", 0.8817, 0.39, 0.9862], ["O", 0.6242, 0.6305, 0.4404], ["Ga", 0.9522, 0.3341, 0.7598], ["O", 0.2994, 0.2537, 0.4727], ["Y", 0.694, 0.4656, 0.8864], ["Y", 0.0098, 0.7804, 0.7537], ["O", 0.8929, 0.0325, 0.6576], ["Y", 0.4469, 0.9513, 0.5123], ["Y", 0.2115, 0.5263, 0.7448], ["O", 0.0018, 0.7252, 0.5376], ["O", 0.3755, 0.5808, 0.7871], ["O", 0.2298, 0.7757, 0.884], ["O", 0.4316, 0.064, 0.638], ["Ga", 0.4676, 0.5277, 0.8308], ["O", 0.8293, 0.6671, 0.7806], ["Y", 0.6867, 0.5057, 0.7567], ["O", 0.025, 0.6104, 0.8568], ["O", 0.3288, 0.174, 0.7863], ["O", 0.8378, 0.2935, 0.8], ["O", 0.5174, 0.0673, 0.4604], ["Ga", 0.7214, 0.7966, 0.7579], ["Ga", 0.364, 0.0649, 0.8329], ["O", 0.5308, 0.0459, 0.8463], ["O", 0.8599, 0.8617, 0.988], ["Y", 0.8598, 0.9063, 0.524], ["O", 0.7969, 0.1117, 0.856], ["Ga", 0.8771, 0.9569, 0.8673], ["O", 0.088, 0.4089, 0.7822], ["Y", 0.2377, 0.0478, 0.7392], ["O", 0.375, 0.8639, 0.985], ["Ga", 0.2686, 0.3954, 0.583], ["O", 0.6047, 0.8691, 0.6604], ["O", 0.7751, 0.0841, 0.5536], ["Y", 0.6002, 0.0575, 0.595], ["O", 0.9435, 0.2755, 0.5389], ["O", 0.934, 0.2904, 0.6489], ["O", 0.6623, 0.3473, 0.5378], ["O", 0.1753, 0.4122, 0.5312], ["O", 0.5407, 0.6078, 0.6049], ["Y", 0.9316, 0.134, 0.5995], ["O", 0.7691, 0.6485, 0.6774], ["O", 0.5524, 0.7447, 0.9549], ["O", 0.7161, 0.0407, 0.9621], ["O", 0.5998, 0.2923, 0.8849], ["Ga", 0.3147, 0.1833, 0.634], ["O", 0.7193, 0.5425, 0.9547], ["O", 0.6772, 0.918, 0.7947], ["O", 0.2973, 0.9449, 0.8014], ["Ga", 0.7823, 0.2365, 0.5251], ["O", 0.2983, 0.1587, 0.8746], ["Y", 0.9911, 0.4782, 0.5357], ["O", 0.1169, 0.4337, 0.6875], ["O", 0.9806, 0.9741, 0.9088], ["O", 0.2614, 0.0019, 0.5181], ["Ga", 0.9208, 0.0452, 0.7156], ["O", 0.4141, 0.4092, 0.5498], ["Y", 0.7432, 0.2718, 0.6844], ["Y", 0.3997, 0.3318, 0.9025], ["Ga", 0.4192, 0.424, 0.6851], ["Ga", 0.0785, 0.2735, 0.6812], ["O", 0.5916, 0.4464, 0.6867], ["Ga", 0.1241, 0.747, 0.8439], ["Y", 0.9394, 0.5343, 0.6663], ["O", 0.121, 0.1294, 0.4445], ["O", 0.2058, 0.1584, 0.6767], ["Y", 0.194, 0.3058, 0.8292], ["O", 0.2161, 0.2282, 0.5887], ["O", 0.0286, 0.0185, 0.5534], ["O", 0.9561, 0.8364, 0.8309], ["O", 0.8754, 0.3727, 0.4377], ["O", 0.369, 0.7906, 0.6331], ["O", 0.2387, 0.5667, 0.9545], ["O", 0.2026, 0.3982, 0.8879], ["Y", 0.6963, 0.1403, 0.7922], ["O", 0.3729, 0.3768, 0.9798], ["O", 0.481, 0.766, 0.8452], ["Y", 0.1529, 0.1678, 0.5238], ["O", 0.4594, 0.4671, 0.4654], ["O", 0.4943, 0.1991, 0.9518], ["O", 0.541, 0.8793, 0.5665], ["O", 0.7756, 0.1252, 0.7308], ["O", 0.8389, 0.8717, 0.7254], ["O", 0.1747, 0.724, 0.7892], ["Y", 0.3793, 0.6983, 0.9128], ["Y", 0.3893, 0.7784, 0.7798], ["O", 0.3867, 0.8791, 0.4395], ["O", 0.7699, 0.6554, 0.8775], ["Y", 0.8119, 0.8399, 0.6561], ["O", 0.7208, 0.2176, 0.4706], ["O", 0.8472, 0.4192, 0.7228], ["O", 0.76, 0.8127, 0.473], ["O", 0.0488, 0.2627, 0.9512], ["O", 0.9653, 0.6777, 0.9536], ["O", 0.3924, 0.3413, 0.6347], ["O", 0.0617, 0.9618, 0.7339], ["O", 0.0045, 0.7292, 0.6391], ["O", 0.7167, 0.8992, 0.8864], ["O", 0.6661, 0.2362, 0.6242], ["Y", 0.1171, 0.1103, 0.9118], ["Ga", 0.4549, 0.7421, 0.5836], ["O", 0.3992, 0.3668, 0.8282], ["Y", 0.051, 0.4962, 0.9148], ["O", 0.5883, 0.6997, 0.7444], ["Y", 0.5053, 0.2681, 0.4966], ["O", 0.2318, 0.711, 0.4659], ["O", 0.345, 0.3613, 0.7313], ["Ga", 0.4352, 0.3046, 0.7754], ["O", 0.3616, 0.5855, 0.6902], ["O", 0.0894, 0.6558, 0.7103], ["O", 0.6322, 0.5074, 0.8205]]}, "structure_after_r2scan": {"lattice_angstrom": [[10.88, 0.0, 0.0], [0.0, 10.88, 0.0], [0.0, 0.0, 32.086]], "sites_fractional": [["Si", 0.0306, 0.0151, 0.429], ["Si", 0.2314, 0.2293, 0.4241], ["Si", 0.9858, 0.4822, 0.4296], ["Si", 0.2854, 0.7671, 0.4191], ["Si", 0.4752, 0.9907, 0.4175], ["Si", 0.7773, 0.2747, 0.4258], ["Si", 0.5272, 0.5253, 0.4242], ["Si", 0.7245, 0.7419, 0.4293], ["Si", 0.124, 0.3774, 0.3842], ["Si", 0.3646, 0.1269, 0.3776], ["Si", 0.1316, 0.8772, 0.3828], ["Si", 0.3876, 0.6244, 0.3787], ["Si", 0.632, 0.3777, 0.3832], ["Si", 0.8819, 0.1225, 0.3864], ["Si", 0.6269, 0.878, 0.3822], ["Si", 0.8755, 0.6304, 0.3884], ["Si", 0.0011, 0.2496, 0.3406], ["Si", 0.2468, 0.9982, 0.3367], ["Si", 0.9995, 0.7498, 0.3418], ["Si", 0.2506, 0.4998, 0.34], ["Si", 0.5023, 0.2535, 0.34], ["Si", 0.754, 0.0033, 0.3408], ["Si", 0.5058, 0.755, 0.3375], ["Si", 0.7557, 0.5056, 0.3407], ["Si", 0.125, 0.125, 0.2967], ["Si", 0.375, 0.375, 0.2967], ["Si", 0.125, 0.625, 0.2967], ["Si", 0.375, 0.875, 0.2967], ["Si", 0.625, 0.125, 0.2967], ["Si", 0.875, 0.375, 0.2967], ["Si", 0.625, 0.625, 0.2967], ["Si", 0.875, 0.875, 0.2967], ["Si", 0.0, 0.0, 0.2543], ["Si", 0.25, 0.25, 0.2543], ["Si", 0.0, 0.5, 0.2543], ["Si", 0.25, 0.75, 0.2543], ["Si", 0.5, 0.0, 0.2543], ["Si", 0.75, 0.25, 0.2543], ["Si", 0.5, 0.5, 0.2543], ["Si", 0.75, 0.75, 0.2543], ["Si", 0.125, 0.375, 0.2119], ["Si", 0.375, 0.125, 0.2119], ["Si", 0.125, 0.875, 0.2119], ["Si", 0.375, 0.625, 0.2119], ["Si", 0.625, 0.375, 0.2119], ["Si", 0.875, 0.125, 0.2119], ["Si", 0.625, 0.875, 0.2119], ["Si", 0.875, 0.625, 0.2119], ["Si", 0.0, 0.25, 0.1695], ["Si", 0.25, 0.0, 0.1695], ["Si", 0.0, 0.75, 0.1695], ["Si", 0.25, 0.5, 0.1695], ["Si", 0.5, 0.25, 0.1695], ["Si", 0.75, 0.0, 0.1695], ["Si", 0.5, 0.75, 0.1695], ["Si", 0.75, 0.5, 0.1695], ["Si", 0.125, 0.125, 0.1272], ["Si", 0.375, 0.375, 0.1272], ["Si", 0.125, 0.625, 0.1272], ["Si", 0.375, 0.875, 0.1272], ["Si", 0.625, 0.125, 0.1272], ["Si", 0.875, 0.375, 0.1272], ["Si", 0.625, 0.625, 0.1272], ["Si", 0.875, 0.875, 0.1272], ["Si", 0.0038, 0.9977, 0.0825], ["Si", 0.2466, 0.2505, 0.0843], ["Si", 0.9993, 0.502, 0.0849], ["Si", 0.2487, 0.7464, 0.0829], ["Si", 0.4974, 0.0054, 0.0856], ["Si", 0.7494, 0.2469, 0.0824], ["Si", 0.505, 0.4965, 0.0834], ["Si", 0.7455, 0.7512, 0.0859], ["Si", 0.1261, 0.3815, 0.0415], ["Si", 0.3666, 0.1201, 0.0422], ["Si", 0.1184, 0.8622, 0.0376], ["Si", 0.384, 0.6251, 0.0411], ["Si", 0.6191, 0.3652, 0.0374], ["Si", 0.8841, 0.1285, 0.0391], ["Si", 0.6257, 0.8834, 0.0445], ["Si", 0.8635, 0.621, 0.0444], ["Si", 0.9831, 0.2844, 0.9972], ["Si", 0.2667, 0.972, 0.9998], ["Si", 0.9626, 0.7504, 0.9972], ["Si", 0.271, 0.4874, 0.999], ["Si", 0.4618, 0.2608, 0.9968], ["Si", 0.7697, 0.9834, 0.0017], ["Si", 0.4873, 0.7792, 0.0008], ["Si", 0.7623, 0.482, 0.9985], ["Y", 0.7442, 0.741, 0.9359], ["Y", 0.2776, 0.4971, 0.494], ["O", 0.9917, 0.2016, 0.7282], ["O", 0.3448, 0.902, 0.7155], ["O", 0.0488, 0.5223, 0.4738], ["O", 0.22, 0.0368, 0.9587], ["Y", 0.5393, 0.3907, 0.5926], ["Ga", 0.8649, 0.6687, 0.8364], ["O", 0.5758, 0.2877, 0.7597], ["Ga", 0.8807, 0.2495, 0.8525], ["Ga", 0.5843, 0.8701, 0.8426], ["O", 0.8652, 0.3824, 0.8865], ["Y", 0.538, 0.6467, 0.668], ["Ga", 0.407, 0.8957, 0.6622], ["O", 0.4675, 0.1168, 0.5433], ["O", 0.856, 0.5251, 0.5894], ["O", 0.4517, 0.5297, 0.8901], ["O", 0.9979, 0.9527, 0.4739], ["O", 0.0339, 0.1869, 0.8495], ["Y", 0.6162, 0.104, 0.9061], ["O", 0.1378, 0.4953, 0.5948], ["O", 0.7876, 0.8261, 0.5865], ["Y", 0.1754, 0.6336, 0.6462], ["Y", 0.142, 0.7944, 0.5113], ["Ga", 0.892, 0.6911, 0.5855], ["O", 0.2929, 0.6798, 0.5404], ["O", 0.8812, 0.394, 0.9853], ["O", 0.6242, 0.6312, 0.4396], ["Ga", 0.9296, 0.3332, 0.7589], ["O", 0.3029, 0.2803, 0.4648], ["Y", 0.6763, 0.4607, 0.8859], ["Y", 0.9994, 0.7768, 0.7532], ["O", 0.8716, 0.0211, 0.6588], ["Y", 0.4191, 0.9502, 0.5098], ["Y", 0.1965, 0.5247, 0.743], ["O", 0.9747, 0.7208, 0.5369], ["O", 0.3683, 0.5752, 0.7812], ["O", 0.2233, 0.7618, 0.8839], ["O", 0.4038, 0.047, 0.6361], ["Ga", 0.4527, 0.5446, 0.8303], ["O", 0.8138, 0.6609, 0.7804], ["Y", 0.6637, 0.5049, 0.7562], ["O", 0.0088, 0.6011, 0.8578], ["O", 0.3141, 0.1724, 0.787], ["O", 0.8193, 0.288, 0.7999], ["O", 0.5052, 0.0668, 0.4601], ["Ga", 0.7056, 0.7899, 0.7573], ["Ga", 0.3468, 0.0605, 0.8323], ["O", 0.5109, 0.0307, 0.8475], ["O", 0.853, 0.8585, 0.9869], ["Y", 0.8475, 0.9058, 0.5245], ["O", 0.7813, 0.1045, 0.8552], ["Ga", 0.8623, 0.9502, 0.867], ["O", 0.0688, 0.4062, 0.7799], ["Y", 0.2202, 0.0482, 0.7387], ["O", 0.3681, 0.8635, 0.9848], ["Ga", 0.2367, 0.3663, 0.5769], ["O", 0.5752, 0.8544, 0.656], ["O", 0.7395, 0.0729, 0.5502], ["Y", 0.5712, 0.0338, 0.5928], ["O", 0.9127, 0.269, 0.5422], ["O", 0.9061, 0.2907, 0.6492], ["O", 0.6348, 0.3333, 0.5383], ["O", 0.1497, 0.3559, 0.5254], ["O", 0.5062, 0.5896, 0.6022], ["Y", 0.8805, 0.1359, 0.602], ["O", 0.7389, 0.6344, 0.6725], ["O", 0.5412, 0.7399, 0.9547], ["O", 0.7068, 0.0322, 0.9599], ["O", 0.5835, 0.2846, 0.8812], ["Ga", 0.2877, 0.1661, 0.6329], ["O", 0.7116, 0.5382, 0.9544], ["O", 0.6618, 0.9139, 0.7931], ["O", 0.2804, 0.9415, 0.8001], ["Ga", 0.758, 0.2282, 0.5243], ["O", 0.2837, 0.1586, 0.8735], ["Y", 0.986, 0.4608, 0.5399], ["O", 0.0888, 0.4416, 0.6841], ["O", 0.9674, 0.9733, 0.9078], ["O", 0.2291, 0.97, 0.518], ["Ga", 0.9014, 0.0399, 0.7157], ["O", 0.384, 0.3929, 0.5472], ["Y", 0.7079, 0.2597, 0.6869], ["Y", 0.3852, 0.3292, 0.9009], ["Ga", 0.3964, 0.4049, 0.6829], ["Ga", 0.0558, 0.2765, 0.68], ["O", 0.568, 0.4283, 0.6818], ["Ga", 0.1112, 0.7347, 0.8452], ["Y", 0.8955, 0.5112, 0.6587], ["O", 0.1251, 0.1315, 0.4441], ["O", 0.1828, 0.1598, 0.6776], ["Y", 0.1765, 0.3086, 0.829], ["O", 0.191, 0.2016, 0.5881], ["O", 0.9879, 0.0216, 0.5594], ["O", 0.9429, 0.8283, 0.8317], ["O", 0.8798, 0.3771, 0.4421], ["O", 0.3335, 0.7685, 0.6311], ["O", 0.2216, 0.5574, 0.9571], ["O", 0.186, 0.3958, 0.8884], ["Y", 0.676, 0.1361, 0.7929], ["O", 0.3653, 0.3756, 0.9807], ["O", 0.4741, 0.7469, 0.8363], ["Y", 0.1129, 0.1355, 0.5255], ["O", 0.4616, 0.4667, 0.4652], ["O", 0.4875, 0.2018, 0.9511], ["O", 0.4956, 0.8584, 0.563], ["O", 0.754, 0.1138, 0.7323], ["O", 0.8241, 0.8579, 0.7239], ["O", 0.1594, 0.7126, 0.7906], ["Y", 0.353, 0.6812, 0.9212], ["Y", 0.3688, 0.7755, 0.7758], ["O", 0.3838, 0.876, 0.4376], ["O", 0.7564, 0.6483, 0.8776], ["Y", 0.7874, 0.828, 0.6556], ["O", 0.711, 0.2236, 0.4684], ["O", 0.8194, 0.4129, 0.7222], ["O", 0.7592, 0.8121, 0.4716], ["O", 0.0407, 0.2621, 0.9514], ["O", 0.958, 0.6745, 0.9531], ["O", 0.3674, 0.3229, 0.6326], ["O", 0.0417, 0.9642, 0.7374], ["O", 0.9725, 0.7005, 0.6369], ["O", 0.7018, 0.89, 0.8846], ["O", 0.6569, 0.2061, 0.6243], ["Y", 0.1049, 0.1088, 0.9116], ["Ga", 0.4131, 0.7179, 0.5795], ["O", 0.3793, 0.3763, 0.8277], ["Y", 0.0298, 0.4842, 0.9172], ["O", 0.5742, 0.6945, 0.7409], ["Y", 0.4923, 0.2603, 0.494], ["O", 0.2342, 0.6953, 0.46], ["O", 0.3229, 0.3517, 0.7306], ["Ga", 0.4161, 0.3079, 0.7761], ["O", 0.339, 0.5649, 0.6845], ["O", 0.1004, 0.6714, 0.7095], ["O", 0.6153, 0.5039, 0.82]]}, "definitions": "The barrier for holes is the channel's valence edge less the insulator's, and that for electrons is the insulator's conduction edge less the channel's. By our own rule, the glass's valence edge passes over one filled level for every 20 anions, which in oxides usually puts it 0.2 to 0.7 eV under the highest, and with nitrogen can put it further. Its conduction edge passes over up to as many empty levels that are spread over fewer than ten atoms.", "run_times": ["r²SCAN and HSE06 on the channel's crystal in our DFT code (8 atoms): 26 s on 16 vCPUs (Intel Xeon).", "melt, quench and vibrations of the glass with PET-MAD, 6 runs (105 atoms): 2,072 to 2,583 s each on 4 vCPUs (AMD EPYC).", "r²SCAN relaxation of the glass in our DFT code, 6 runs (105 atoms): 153 to 570 s each on 16 vCPUs (AMD EPYC, Intel Xeon).", "levels of the glass in our DFT code, once with HSE06 and twice with dielectric-dependent PBE0, 6 runs (105 atoms): 259 to 563 s each on 16 vCPUs (AMD EPYC, Intel Xeon).", "melt and quench of the insulator on the channel with PET-MAD, 10 runs (224 atoms): 663 to 2,727 s each on 16 vCPUs (AMD EPYC, Intel Xeon).", "r²SCAN relaxation of the stack in our DFT code, 10 runs (224 atoms): 128 to 267 s each on 16 vCPUs (AMD EPYC, Intel Xeon)."]}